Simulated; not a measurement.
{"formula": "MgZn7O8", "space_group": "P3m1", "property": "lattice thermal conductivity", "of": {"temperature_K": 300}, "method": {"name": "the phonons' Boltzmann equation with three-phonon, four-phonon and isotope scattering, and wave-like tunnelling between branches, on forces from r²SCAN", "program": "The DFT code, phono3py 4.13 and FourPhonon 1.3, with our own scripts for the force constants", "known_error": "In our test of r²SCAN near 300 K on 44 crystals that are bonded in three dimensions, it lay typically 13% above single crystals' measured values and 50% above polycrystals', and one in ten was off by a factor of 2."}, "notes": ["Mg and Zn are ordered here on sites with like surroundings, over which a real sample may mix them at random. The conductivity is the ordered model's. Scattering by disorder is left out, so the disordered alloy's may be several times lower, above all where it mixes unlike masses.", "The conductivity is a mean over directions, for the perfect lattice as it is at 0 K, whether or not that survives to this temperature.", "The force constants were fitted to the forces in 86 randomly displaced supercells, with Born charges found by perturbation theory with r²SCAN.", "The strongest bonds set the cubic forces' share, which says little of a loosely held atom.", "The carriers' medians are weighted by the heat that each mode carries, and that of the free path needn't be the product of the other two. These medians follow whichever modes still carry the heat, so more scattering can raise them.", "Branches are counted from the lowest at each wavevector.", "The phonons' mesh has 441 wavevectors, and a listed mode's share of the heat is that of all its equivalent wavevectors together. The modes nearest Γ also stand for the longer waves that the mesh misses, so their shares, and those of the lowest frequencies, depend on the mesh.", "Tunnelling between branches is in the conductivity, and is left out of the shares of the heat and of the medians. Tunnelling isn't calculated again for any figure in grains, with one isotope or without four-phonon scattering.", "The grains' walls are taken to scatter every phonon.", "This cell is nearly made up of copies of a smaller one, whose branches it folds together, so tunnelling's share isn't settled. In our test, on structures that a learned potential relaxed and with its forces, practically pure MgO, Si and AlN in cells of 16 to 64 atoms got 11 to 25% less conductivity than in their own cells, and up to 22% of it counted as tunnelling, against under 1%.", "Wavevectors q are in the reciprocal axes of the conventional cell.", "The remaining notes are on the crystal's structure and ground state.", "The gap of an oxide of Zn, Cd, In or tetravalent Sn in r²SCAN is often half the real one."], "values": {"conductivity_W_per_m_K": 29, "conductivity_by_axis_W_per_m_K": {"a": 27, "b": 27, "c": 32}, "isotopically_pure_conductivity_W_per_m_K": 31, "conductivity_in_100_nm_grains_W_per_m_K": 13, "lattice_thermal_diffusivity_mm2_per_s": 10, "isochoric_heat_capacity_MJ_per_m3_K": 2.78, "heat_carriers": {"median_free_path_nm": 150, "median_speed_km_per_s": 2.7, "median_lifetime_ps": 47, "percent_of_heat_capacity_that_carries_half_the_heat": 1.1}, "frequency_below_which_heat_is_carried_cm-1": {"50%": 65, "90%": 131}, "percent_of_heat_by_frequency_cm-1": {"0 to 40": 15, "40 to 60": 27, "60 to 80": 22, "80 to 100": 15, "100 to 120": 8, "120 to 140": 5, "140 to 160": 3, "160 to 180": 2, "over 180": 3}, "percent_of_heat_by_branch": {"1": 24, "2": 26, "3": 25, "4": 6, "5": 2, "6": 2, "7 to 48": 16}, "modes_that_carry_the_most_heat": [{"branch": 3, "at": "q = (1/7, 0, 0)", "equivalent_wavevectors": 6, "frequency_cm-1": 52, "speed_km_per_s": 6.0, "lifetime_ps": 120, "percent_of_heat": 9.0}, {"branch": 3, "at": "q = (0, 0, 1/9)", "equivalent_wavevectors": 2, "frequency_cm-1": 47, "speed_km_per_s": 6.5, "lifetime_ps": 160, "percent_of_heat": 3.8}, {"branch": 3, "at": "q = (0, 1/7, 1/9)", "equivalent_wavevectors": 6, "frequency_cm-1": 66, "speed_km_per_s": 5.9, "lifetime_ps": 66, "percent_of_heat": 3.7}, {"branch": 3, "at": "q = (1/7, 0, 1/9)", "equivalent_wavevectors": 6, "frequency_cm-1": 66, "speed_km_per_s": 5.9, "lifetime_ps": 62, "percent_of_heat": 3.5}, {"branch": 2, "at": "q = (1/7, 0, 0)", "equivalent_wavevectors": 6, "frequency_cm-1": 24, "speed_km_per_s": 2.8, "lifetime_ps": 190, "percent_of_heat": 3.0}, {"branch": 1, "at": "q = (1/7, 0, 0)", "equivalent_wavevectors": 6, "frequency_cm-1": 23, "speed_km_per_s": 2.6, "lifetime_ps": 200, "percent_of_heat": 2.7}, {"branch": 2, "at": "q = (1/7, 0, 1/9)", "equivalent_wavevectors": 6, "frequency_cm-1": 31, "speed_km_per_s": 3.8, "lifetime_ps": 81, "percent_of_heat": 1.9}, {"branch": 2, "at": "q = (0, 1/7, 1/9)", "equivalent_wavevectors": 6, "frequency_cm-1": 31, "speed_km_per_s": 3.9, "lifetime_ps": 79, "percent_of_heat": 1.9}], "heat_capacity_weighted_anharmonic_linewidth_percent_of_frequency": 0.9, "cubic_forces_at_classical_thermal_displacements_percent_of_harmonic": 22, "four_phonon_percent_of_heat_carrying_phonons_scattering": 10, "tunnelling_percent_of_conductivity": null}, "structure": {"cell": {"a": 6.478, "c": 5.199}, "sites": [["Mg", "1a", 0, 0, 0], ["Zn", "1b", "1/3", "2/3", 0.4987], ["Zn", "3d", 0.5007, 0.4993, 0.998], ["Zn", "3d", 0.8332, 0.1668, 0.5005], ["O", "1a", 0, 0, 0.3792], ["O", "1b", "1/3", "2/3", 0.8799], ["O", "3d", 0.5001, 0.4999, 0.3796], ["O", "3d", 0.8342, 0.1658, 0.8809]], "relaxed_in": "r²SCAN", "starting_structure": "a calculated one from the Materials Project"}, "ground_state": {"method": "r²SCAN", "program": "dft", "energy_above_hull_meV_per_atom": 12, "magnetic_order": "none"}, "notes_on_the_results": {"notes": ["The conductivity would be 11% higher without four-phonon scattering, and unchanged in the relaxation-time approximation.", "Our own correction for the longest sound waves, which phono3py's mesh samples poorly, gives 14% of the conductivity.", "A separate calculation of its harmonic spectrum, by frozen waves, found no imaginary mode at its own wavevectors."]}, "run_times": {"this_property": ["Drawing of randomly displaced supercells: 2 s on 4 vCPUs (Intel Xeon).", "r²SCAN single point, 90 runs: from 7 s (64 atoms, 2×2×2 k-mesh) to 40 s (64 atoms, 12 k-points) on 16 vCPUs, summing to 23 min.", "r²SCAN DFPT permittivity and Born charges with their ground state (16 atoms, 150 k-points, 150-point k-mesh for the density and further k-points of its own for the field's response): 2.7 min on 4 vCPUs (Intel Xeon 6975P-C).", "phono3py and FourPhonon, phonon Boltzmann transport with three-phonon scattering and randomly sampled four-phonon processes, after a fit of force constants to given forces (16 atoms, 441 three-phonon q-points): 3.6 min on 16 vCPUs (Intel Xeon).", "Together these used 7.2 vCPU-hours."]}}